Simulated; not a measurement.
{"formula": "Sc3AlO6", "space_group": "R-3", "property": "surface energy and band edges", "of": {"face": "(2 1 -3 4)", "termination": "ScO, with ScO2 at 0.12 Å beneath it as cut"}, "method": {"name": "r²SCAN on a slab, with HSE06 for the band edges that are marked so", "program": "dft", "known_error": "In our tests on ten faces, ionisation energies were on average 0.4 eV off in HSE06 and 0.8 in r²SCAN, and up to 1.1 and 1.7 too low (MgO), and seven faces' affinities 0.3 and 0.4 eV off on average, and up to 0.9 and 1.2; the surface energy is untested."}, "notes": ["The band edges are the crystal's own, and leave out the face's states in the gap.", "The cut breaks 13.7 Sc–O (2.05 to 2.18 Å) and 3.4 Al–O (1.90 to 1.93 Å) bonds per nm², for the two new faces together.", "The slab is bare and stoichiometric. A learned potential (PET-OMat) chose its cut and starting positions, from which r²SCAN relaxed it, with its middle held. A reconstruction may have been missed.", "The remaining notes are on the crystal's structure and ground state.", "The gap in r²SCAN is typically 20 to 30% too narrow, by our tests."], "structure": {"cell": {"a": 8.681, "c": 10.098}, "sites": [["Sc", "18f", 0.0423, 0.2679, 0.205], ["Al", "3a", 0, 0, 0], ["Al", "3b", 0, 0, 0.5], ["O", "18f", 0.0269, 0.1846, 0.8843], ["O", "18f", 0.0263, 0.202, 0.4011]], "relaxed_in": "r²SCAN", "starting_structure": "a calculated one from the Alexandria database", "slab": {"atoms": 180, "thickness_A": 17.0, "surface_cell": {"a": 6.04, "b": 19.28, "gamma": 88.8}}}, "values": {"surface_energy_J_per_m2": 1.52, "ionisation_energy_eV": 6.29, "electron_affinity_eV": 1.31, "ionisation_energy_hse06_eV": 7.01, "electron_affinity_hse06_eV": 0.72, "gap_at_face_eV": 3.62, "filled_surface_states_above_valence_top_eV": 0.75, "empty_surface_states_below_conduction_bottom_eV": 0.6, "tensile_surface_stress_averaged_over_directions_N_per_m": 0.6, "outer_atoms_move_out_from_slab_middle_A": {"O": -0.02, "Sc": -0.3}}, "ground_state": {"method": "r²SCAN", "program": "dft", "energy_above_hull_meV_per_atom": 0, "magnetic_order": "none"}, "run_times": {"this_property": ["The learned potential PET-OMat, first guess at the structure, which DFT may not use (20 atoms): 10 s on 4 vCPUs (Intel Xeon).", "The learned potential PET-OMat, screening and relaxations of candidate slabs, 5 runs: from 1.9 min (at most 200 atoms, 1 face) to 5.2 min (at most 128 atoms, 13 faces) on 16 vCPUs, summing to 15 min.", "r²SCAN relaxation in a fixed cell, 6 runs (cell with vacuum): from 23 s (60 atoms, 6 k-points, 6 steps) to 65 s (120 atoms, 4 k-points, 9 steps) on 16 vCPUs, summing to 4.1 min.", "r²SCAN single point, 16 runs: from 11 s (60 atoms, 4 k-points, cell with vacuum) to 3.3 min (60 atoms, 81 k-points, cell with vacuum) on 16 vCPUs, summing to 16 min.", "r²SCAN single point, 4 runs: from 8 s (20 atoms, 4×4×4 k-mesh) to 20 s (20 atoms, 104 k-points) on 4 vCPUs, summing to 54 s.", "r²SCAN single point (200 atoms, 35 k-points, cell with vacuum): 10 min on 32 vCPUs (AMD EPYC).", "r²SCAN single point with band energies, 3 runs (cell with vacuum): from 84 s (100 atoms, 12 k-points, bands at 20 k-points) to 2.5 min (180 atoms, 8 k-points, bands at 11 k-points) on 16 vCPUs, summing to 6.2 min.", "r²SCAN single point with band energies, 2 runs (20 atoms, bands at 1 k-point): 6 s (3×3×3 k-mesh) and 6 s (32 k-points) on 4 vCPUs (AMD EPYC).", "HSE06 single point with band energies (20 atoms, 3×3×3 k-mesh, bands at 2 k-points): 17 s on 16 vCPUs (AMD EPYC).", "HSE06 single point (120 atoms, 2 k-points, cell with vacuum): 45 min on 32 vCPUs (AMD EPYC).", "HSE06 single point, 2 runs (4 k-points, cell with vacuum): 8.6 min (60 atoms) and 30 min (80 atoms) on 16 vCPUs (AMD EPYC).", "Together these used 51 vCPU-hours.", "These runs were for 5 cuts of its faces together."]}}